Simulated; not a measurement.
{"formula": "SrThAs2", "space_group": "R-3m", "property": "spin–orbit splittings at the band edges", "method": {"name": "r²SCAN with spin–orbit coupling", "program": "dft", "known_error": "In our tests on 11 semiconductors with no atom heavier than tellurium, r²SCAN's split-off energies were typically 5% under the measured ones (in Carrier and Wei, arXiv:cond-mat/0403409), while its gaps are usually too narrow, and its spin splittings have had only one test against measurement (Sakano et al., arXiv:1205.3005)."}, "notes": ["The bands, and so the gap, were made self-consistent with spin–orbit coupling, with no atom moved.", "The crystal has an inversion, which with time reversal keeps every level twofold, so no band's spins are split.", "Coordinates of k are in the reciprocal axes of the conventional cell.", "The remaining notes are on the crystal's structure and ground state.", "With spin–orbit coupling a gap in r²SCAN+rVV10 is usually too narrow, so it needn't be nearer the real one than the gap without."], "caution": "The crystal's structure or ground state is in some doubt; see the notes after the results.", "values": {"r²SCAN_gap_without_the_coupling_eV": 0.68, "r²SCAN_gap_with_the_coupling_eV": 0.57, "valence_top_at": "Γ", "conduction_bottom_at": "zone-boundary point k = (0, 0.5, 1)", "valence_spin_splitting_meV": 0, "valence_spin_splitting_coefficient_α_eV_Å": 0, "conduction_spin_splitting_meV": 0, "conduction_spin_splitting_coefficient_α_eV_Å": 0}, "structure": {"cell": {"a": 4.347, "c": 21.483}, "sites": [["Sr", "3a", 0, 0, 0], ["Th", "3b", 0, 0, 0.5], ["As", "6c", 0, 0, 0.2425]], "relaxed_in": "r²SCAN+rVV10", "starting_structure": "a calculated one from the Alexandria database"}, "ground_state": {"method": "r²SCAN+rVV10", "program": "dft", "energy_above_hull_meV_per_atom": 0, "magnetic_order": "none"}, "notes_on_the_results": {"notes": ["Without the coupling, the valence edge at Γ has three levels within 183 meV. With it, the second pair of levels there lies 136 meV lower than the first, and the third 366 meV lower. The closest fit to one threefold level has a split-off energy of 254 meV. That doesn't count as a value, since the fit misses one of the levels by 25 meV.", "Without the coupling, the conduction edge isn't a threefold level that lies clear of the other bands, so it gets no split-off energy.", "The remaining notes are on the crystal's structure and ground state.", "At its size, the gap in r²SCAN+rVV10 is typically 20 to 40% too narrow, by our tests, and can be under half the real one."]}, "run_times": {"this_property": ["r²SCAN single point, 2 runs (4 atoms): 5 s (108 k-points) and 7 s (392 k-points) on 4 vCPUs (AMD EPYC).", "r²SCAN single point with band energies, 2 runs (4 atoms, 196 k-points): 7 s (bands at 8 k-points) and 10 s (bands at 98 k-points) on 4 vCPUs (AMD EPYC).", "r²SCAN+SOC single point with band energies (4 atoms, 108 k-points, with a search for the band edges over many further k-points): 7 s on 16 vCPUs (AMD EPYC).", "Together these used 3.8 vCPU-minutes."]}}